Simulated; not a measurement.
{"material": "amorphous As₃₈Sb₉Se₄₅.₆S₇.₄", "family": "chalcogenide glasses", "design": {"Ge": 0, "As": 38, "Sb": 9, "Si": 0, "Ga": 0, "chalcogens": {"Se": 86, "S": 14}}, "nominal_atomic_percent": {"As": 38, "Sb": 9, "Se": 45.58, "S": 7.42}, "method": "One small cell of this glass, which a learned potential quenched from the melt. r²SCAN-D3 in the DFT code relaxed the atoms without spin, in a cell whose volume the potential had set, and HSE06 was run on the result. A gap lies between a cell's highest filled and lowest empty levels at Γ. The gap without tail states leaves about four orbitals per hundred atoms out of each band. The formation energy is from the elements' crystals, with no correction. The quench is many orders of magnitude faster than any real melt's, and the glass has no hydrogen or pores, so a deposited film may be denser or lighter. This composition may crystallise or unmix when it is really melted. In tests r²SCAN-D3 lowered the potential's resting cells by 20 to 75 meV/atom, so the potential's structures are approximate. No glass with Sb and without Ge was compared with measurements. In such selenides this potential has given Sb four Se at 2.72 Å, where measured Ge–Ga–Sb–Se glasses have three at 2.58 Å, so this network may be its artefact.", "check_against_measurements": "None of these values has been checked against measurements.", "atoms_in_the_cell": {"As": 31, "S": 6, "Sb": 7, "Se": 37}, "shows_crystalline_order": false, "formation_energy_ev_per_atom": -0.036, "r2scan_gap_ev": 0.839, "r2scan_gap_without_tail_states_ev": 1.585, "hse06_gap_ev": 1.243, "hse06_gap_without_tail_states_ev": 2.047, "relaxation": {"converged": true, "steps": 17, "energy_change_ev": -2.858, "largest_force_left_ev_per_angstrom": 0.056}, "structure_from_the_learned_potential": {"cubic_cell_side_angstrom": 13.441, "positions_angstrom": {"As": [[5.793, 5.91, 7.131], [2.282, 12.437, 4.674], [8.785, 6.266, 12.162], [11.625, 10.872, 12.004], [2.998, 4.68, 5.367], [5.165, 1.293, 4.233], [5.289, 5.635, 9.582], [0.125, 4.552, 3.784], [4.222, 10.55, 8.519], [12.48, 8.846, 6.422], [6.562, 11.117, 0.883], [0.195, 13.365, 0.402], [2.127, 10.037, 5.457], [1.965, 0.594, 12.189], [9.145, 7.941, 0.523], [1.086, 0.225, 9.829], [9.069, 1.887, 8.165], [7.252, 12.163, 7.555], [10.028, 0.423, 0.187], [9.296, 1.667, 3.603], [8.232, 3.979, 9.341], [10.187, 6.295, 2.111], [4.146, 4.291, 2.098], [10.249, 11.391, 0.567], [7.354, 3.589, 0.451], [3.055, 2.76, 3.773], [2.923, 11.267, 0.63], [9.22, 11.878, 9.18], [2.075, 1.746, 6.911], [6.984, 0.097, 1.38], [2.609, 8.749, 11.396]], "S": [[12.181, 11.568, 4.019], [8.023, 13.221, 3.399], [5.795, 12.014, 9.271], [10.388, 7.946, 6.57], [11.4, 4.435, 4.033], [0.254, 5.51, 11.654]], "Sb": [[10.68, 8.166, 9.702], [6.952, 7.772, 2.105], [2.62, 6.014, 11.814], [0.1, 3.749, 13.356], [10.204, 11.892, 5.454], [12.286, 9.151, 3.709], [11.332, 5.618, 6.794]], "Se": [[0.181, 3.134, 7.643], [0.241, 6.78, 6.524], [12.01, 0.679, 12.235], [9.17, 0.624, 10.198], [11.165, 1.119, 2.164], [6.439, 3.768, 2.672], [0.394, 11.045, 13.258], [6.554, 5.647, 12.89], [8.319, 10.946, 12.662], [3.511, 8.996, 0.175], [4.363, 13.012, 5.754], [0.81, 13.173, 6.466], [3.948, 6.123, 3.669], [4.962, 3.779, 6.411], [4.683, 0.243, 2.135], [8.5, 6.6, 3.808], [10.629, 1.036, 5.493], [3.725, 12.368, 12.089], [2.551, 2.831, 12.889], [11.288, 5.664, 9.472], [0.508, 5.672, 1.671], [8.066, 5.103, 7.202], [8.197, 7.821, 10.401], [4.695, 8.869, 10.211], [1.401, 9.165, 3.347], [2.93, 5.351, 9.323], [7.017, 1.103, 7.177], [5.592, 9.351, 6.887], [7.554, 10.198, 2.859], [0.744, 2.249, 3.185], [4.362, 9.301, 4.908], [3.095, 1.224, 9.042], [9.694, 4.251, 0.825], [11.248, 11.879, 7.892], [5.964, 3.325, 9.821], [11.724, 8.487, 12.143], [13.047, 2.15, 9.692]]}}, "structure_relaxed_by_dft": {"cubic_cell_side_angstrom": 13.441, "positions_angstrom": {"As": [[6.23, 5.558, 6.978], [1.96, 12.746, 4.829], [8.585, 6.682, 11.889], [11.546, 10.85, 11.84], [2.994, 4.677, 5.544], [5.079, 1.574, 4.077], [5.854, 5.46, 9.488], [0.201, 4.563, 3.7], [4.141, 10.49, 9.228], [12.378, 8.714, 6.428], [6.481, 11.266, 1.033], [0.778, 12.251, 0.899], [2.03, 10.352, 5.648], [1.68, 0.207, 12.433], [9.069, 8.155, 0.382], [0.85, 0.195, 9.881], [9.388, 1.368, 8.408], [7.201, 11.723, 7.661], [10.135, 0.51, 13.315], [9.543, 2.012, 3.23], [8.536, 3.586, 9.26], [10.153, 6.174, 1.414], [4.062, 4.844, 2.079], [10.074, 11.462, 0.339], [6.906, 3.89, 0.094], [3.158, 3.09, 3.653], [3.138, 11.237, 1.037], [9.118, 11.509, 9.292], [1.898, 2.039, 7.175], [6.941, 0.278, 1.299], [2.761, 8.495, 11.621]], "S": [[12.193, 11.72, 4.284], [7.95, 0.241, 3.291], [5.706, 12.122, 9.296], [10.359, 7.639, 6.421], [11.523, 4.391, 3.82], [0.644, 5.471, 11.447]], "Sb": [[10.704, 8.186, 9.416], [7.025, 7.86, 2.114], [3.022, 5.79, 11.873], [0.082, 3.753, 13.101], [10.048, 12.294, 5.374], [12.293, 9.309, 3.782], [11.451, 5.406, 6.841]], "Se": [[0.339, 3.527, 8.177], [0.278, 6.733, 6.437], [12.194, 0.41, 12.121], [8.732, 0.201, 10.35], [11.295, 1.053, 1.899], [6.373, 4.198, 2.453], [0.163, 10.398, 13.013], [6.325, 6.112, 12.649], [8.017, 11.033, 12.604], [3.126, 8.851, 0.522], [4.108, 0.027, 5.656], [0.522, 0.121, 6.63], [3.878, 6.325, 3.992], [4.938, 3.595, 6.511], [4.582, 0.698, 1.911], [8.961, 6.676, 3.411], [10.734, 1.366, 5.233], [3.761, 12.34, 12.382], [2.378, 2.434, 13.002], [11.331, 5.71, 9.48], [0.808, 5.472, 1.482], [8.311, 4.418, 6.921], [8.13, 8.07, 9.969], [5.0, 8.908, 10.828], [1.427, 9.446, 3.493], [3.475, 5.357, 9.349], [7.552, 0.529, 6.972], [4.754, 8.883, 7.543], [7.563, 10.363, 2.938], [1.04, 2.189, 3.327], [4.391, 9.997, 5.499], [2.878, 1.257, 9.24], [9.264, 4.055, 0.378], [10.976, 11.871, 7.821], [6.271, 3.086, 9.724], [11.511, 8.372, 11.91], [12.767, 2.08, 9.984]]}}, "run_times": ["a learned potential's quench at 0.5 K/ps in LAMMPS, 4 melts to a run, 4 runs (399 to 401 atoms): 4,556 to 6,915 s each on 4 vCPUs (AMD EPYC, Intel Xeon).", "a learned potential's quench of 6 small cells in LAMMPS (81 atoms): 207 s on 4 vCPUs (AMD EPYC).", "r²SCAN-D3 relaxation, 6 runs (80 to 81 atoms): 116 to 1,014 s each on 16 vCPUs (AMD EPYC, Intel Xeon).", "r²SCAN-D3 single point, 6 runs (80 to 81 atoms): 10 to 24 s each on 16 vCPUs (AMD EPYC, Intel Xeon).", "HSE06 single point, 6 runs (80 to 81 atoms): 29 to 90 s each on 16 vCPUs (AMD EPYC, Intel Xeon)."]}